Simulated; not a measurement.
{"formula": "LiCrO2", "space_group": "R-3m", "property": "orbital make-up of the electronic states", "method": {"name": "r²SCAN+U (U = 1 eV on Cr), with Löwdin's projections of the states", "program": "our DFT code", "known_error": "In our tests on eleven compounds of Cr to Ni, VASP's U, which acts on other orbitals than our DFT code's, gave the d states 1 to 9 points more of the valence edge, in one made the lowest empty state another band's, and moved the d states' centre up by up to 0.4 eV and the anion's p down by up to 0.6 in the five where those were compared, while another choice of orbitals often changes a share by 10 to 60% of itself."}, "notes": ["Our DFT code projects the states on free atoms' orbitals, made orthogonal by Löwdin's method, and our own script averages over energy, so counts and shares are approximate.", "A shell's centre is the mean energy of the middle 80% of its filled states, over all its element's atoms, and its marks are the means around their 10% and 90% points. Its count includes its share of the bonds, so a formally empty shell has one too.", "What a shell has below the lowest energy that is counted, as in the 2s bands of N, O and F, is left out, so its count can be short.", "Energies are from the valence-band top, and states are counted down to −12 eV. A shell may have gaps between its marks, so its centre is a mean and needn't be a level. Weight in a distant band can pull a mark far out, and the centre too.", "The U lowers the filled states of the shell that it acts on and raises the empty ones, so these figures depend on its size.", "The shares of the highest filled and the lowest empty state are means over any states that are degenerate with them. Those within 0.3 eV can differ, since a flatter band nearby can outweigh that state.", "The rest of the states lies in shells that aren't named, such as most elements' outer s, or in no orbital, as between the atoms. Most metals' empty p shells aren't projected on, so their neighbours' counts and shares take in part of that weight.", "The remaining notes are on the crystal's structure and ground state.", "In our tests on oxides, the gap in r²SCAN with a U missed measured ones by 0.5 eV on average, and was about as often too wide as too narrow.", "r²SCAN+U can choose the wrong magnetic order, or give one to a crystal that really has none."], "caution": "The crystal's structure or ground state is in some doubt; see the notes after the results.", "values": {"filled_shells": {"Cr 3d": {"electrons_per_atom": 4.1, "centre_eV": -2.36, "lower_mark_eV": -5.5, "upper_mark_eV": -0.3}, "O 2p": {"electrons_per_atom": 5.1, "centre_eV": -3.64, "lower_mark_eV": -5.5, "upper_mark_eV": -1.4}}, "shares_within_0.3_eV_of_the_valence_band_top_percent": {"Cr 3d": 64, "O 2p": 32, "the rest": 4}, "shares_within_0.3_eV_of_the_conduction_band_bottom_percent": {"Cr 3d": 77, "O 2p": 16, "the rest": 8}, "shares_of_the_highest_filled_state_percent": {"Cr 3d": 58, "O 2p": 39, "the rest": 3}, "shares_of_the_lowest_empty_state_percent": {"Cr 3d": 75, "O 2p": 14, "the rest": 10}}, "structure": {"cell": {"a": 2.9, "c": 14.382}, "sites": [["Li", "3a", 0, 0, 0], ["Cr", "3b", 0, 0, 0.5], ["O", "6c", 0, 0, 0.2424]], "relaxed_in": "r²SCAN+U (U = 1 eV on Cr)", "starting_structure": "a measured one from the Crystallography Open Database"}, "ground_state": {"method": "r²SCAN+U", "program": "our DFT code", "energy_above_hull_meV_per_atom": 0, "magnetic_order": "antiferromagnetic"}, "notes_on_the_results": {"notes": ["The remaining notes are on the crystal's structure and ground state.", "A non-collinear magnetic order, of which none was calculated, is likely to be lower.", "In its magnetic order, a distortion strains the crystal by up to 0.3% and shifts atoms by up to 0.02 Å, which is averaged out in the structure that is given."]}, "run_times": {"this_property": ["Our DFT code, r²SCAN+U single point with density of states (16 atoms, 180 k-points, 1,440-point k-mesh for the density of states, spin-polarised): 49 s on 16 vCPUs (AMD EPYC)."]}}